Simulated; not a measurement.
{"series": "the passivants of one O vacancy (at O246, a vacancy of O) in a stack of SiO₂ on the polar faces of Al₀.₂₅Ga₀.₇₅N, by the passivant", "what_changes": "the passivant", "about": "These values are gathered from the members' own records, and the series may have further members that aren't given here. A pair of members is compared in the methods that have both. The methods disagree on it if two put it in opposite orders, each by more than any stated margin, and it's otherwise too close to tell if one is within that margin. Signs are counted likewise. A percentage is null where the mean size is within the margin. Agreement between methods doesn't show that they're right.", "quantities": [{"quantity": "the binding energy against the free atoms or radicals, in eV, with the Fermi level at mid-gap in Al₀.₂₅Ga₀.₇₅N", "methods_and_checks": ["Plane-wave PAW DFT, with waves that fade out about a cutoff of 510 eV and end at 561, the one k-point (¼, ¼, ¼) and 0.01 eV of Gaussian smearing. The meta-GGA r²SCAN and the screened hybrid HSE06 each relaxed all the atoms, at a fixed lattice. The learned potential PET-MAD proposed the forms. Each defect is in its lowest held charge, and a group such as OH is whole unless a note says otherwise. A layer's band edges are calculated apart, in the same functional on a k-mesh, and lined up by the potential at its inner atoms. They are the bulk material's, and lack a thin layer's confinement, though a monolayer's are those of the lone sheet. A crystal's have r²SCAN's shift from spin–orbit coupling, which nothing else has, and a glass's lie in the tails of its bands. Against 10 measured activation energies of H₂'s reaction with dangling bonds and of the H's loss, with zero-point terms, HSE06 was 0.35 eV off on average (16% of their size). That missed our marks, but beat predicting no change between like cases. The others' mean misses were: HISS 0.36 eV (17%), r²SCAN 0.39 eV (18%). At the Si and Ge of a channel, its barriers counted from H₂ in the gas were on average 0.33 eV too low (21%), and its energies to free an H atom 0.48 eV too high (18%). Some of the measured barriers count from H₂ dissolved in the oxide, which could move that first error by 0.1 eV (6%) either way. Those are all in Si, SiGe, SiC or SiO₂, and no other material's, passivant's or step's energy was checked. r²SCAN's anharmonic X–H stretches were on average 2.6% from 12 measured ones, some of them on free surfaces. That failed our check, as it did no better between like cases than predicting no change. Against 10 measured levels of dangling bonds at Si and SiC under SiO₂, HSE06 was 0.58 eV off on average (28% of the gap). That failed our check, as it did no better between like cases than predicting no change. On Si its +1/0 levels were on average 0.31 eV too low (28%), and its 0/−1 levels 0.13 eV too high (12%). On SiC those of a C adatom over a second-layer C, which may not be the measured centre, were 2.01 eV too high (62%). On the hollow site, which was tried afterwards, its +1/0 level was 0.43 eV too low (13%), and its 0/−1 level 0.92 eV too high (28%). Against 46 measured levels of main-group defects in bulk crystals, placed in the middle of such stacks' channels, HSE06 gave a value for 43, and was 0.13 eV off on average (7% of the gap). That missed our marks, but beat predicting no change between like cases. Against 24 measured levels of transition metals placed likewise, HSE06 was 0.18 eV off on average (13% of the gap). That passed our check. Against 9 measured levels in insulators, which are less surely assigned, HSE06 gave a value for 7, and was 0.54 eV off on average (8% of the insulator's calculated gap), mostly too low. That missed our marks, but beat predicting no change between like cases. Against 36 measured valence offsets at insulators, HSE06 was 0.73 eV off on average (36% of their size), mostly too low. That missed our marks, but beat predicting no change between like cases. HSE06's isotropic hyperfine couplings were a median of 22% from 9 measured ones. That missed our marks, but beat predicting no change between like cases. For SiO₂ on the polar faces of Al₀.₂₅Ga₀.₇₅N, the HSE06 barrier for holes from Al₀.₂₅Ga₀.₇₅N into amorphous SiO₂, at its (0001) face, is 2.27 eV (70%) under one laboratory's measurement."], "members": [{"member": "2 H", "note": "At mid-gap HSE06 has the charge +2 when bare, and +2 with the passivant. In HSE06's charge +4 the passivant has left the vacancy's neighbours, and bonds only to O164, O160 and O249. That charge's energies and levels are those of the open vacancy with the passivant beside it. In HSE06's charge +3 the passivant has left the vacancy's neighbours, and bonds only to O164 and O160. That charge's energies and levels are those of the open vacancy with the passivant beside it. With the passivant: In charge +4 the atoms ended in different forms in HSE06 and r²SCAN, so part of their difference is one of structure.", "HSE06": 5.73, "HISS": 5.84, "r²SCAN": 5.71}, {"member": "H", "note": "At mid-gap HSE06 has the charge +2 when bare, and +1 with the passivant. In HSE06's charge +3 the passivant has left the vacancy's neighbours, and bonds only to N6. That charge's energies and levels are those of the open vacancy with the passivant beside it. In HSE06's charge +2 the passivant has left the vacancy's neighbours, and bonds only to N6. That charge's energies and levels are those of the open vacancy with the passivant beside it. In HSE06's charge 0 the passivant has left the vacancy's neighbours, and bonds only to N6. That charge's energies and levels are those of the open vacancy with the passivant beside it. In HSE06's charge −1 the passivant has left the defect's own atoms, and bonds to Si179.", "HSE06": 3.12, "HISS": 3.28, "r²SCAN": 3.25}], "agreement": {"margin": 0.05, "all methods": {"on_each_member's_sign": {"agree": 2, "disagree": 0}, "on_each_pair's_order": {"agree": 1, "disagree": 0}}, "HISS against HSE06": {"on_each_member's_sign": {"agree": 2, "disagree": 0}, "on_each_pair's_order": {"agree": 1, "disagree": 0}, "mean_difference": 0.135, "mean_absolute_difference_as_percent_of_the_mean_size": 3.1, "mean_absolute_difference_in_changes_between_members_as_percent_of_their_mean_size": 1.9}, "r²SCAN against HSE06": {"on_each_member's_sign": {"agree": 2, "disagree": 0}, "on_each_pair's_order": {"agree": 1, "disagree": 0}, "mean_difference": 0.055, "mean_absolute_difference_as_percent_of_the_mean_size": 1.7, "mean_absolute_difference_in_changes_between_members_as_percent_of_their_mean_size": 5.7}}}, {"quantity": "the energy that passivation takes up, in eV, with atoms exchanged with their elements and the Fermi level at mid-gap in Al₀.₂₅Ga₀.₇₅N", "methods_and_checks": ["Plane-wave PAW DFT, with waves that fade out about a cutoff of 510 eV and end at 561, the one k-point (¼, ¼, ¼) and 0.01 eV of Gaussian smearing. The meta-GGA r²SCAN and the screened hybrid HSE06 each relaxed all the atoms, at a fixed lattice. The learned potential PET-MAD proposed the forms. Each defect is in its lowest held charge, and a group such as OH is whole unless a note says otherwise. A layer's band edges are calculated apart, in the same functional on a k-mesh, and lined up by the potential at its inner atoms. They are the bulk material's, and lack a thin layer's confinement, though a monolayer's are those of the lone sheet. A crystal's have r²SCAN's shift from spin–orbit coupling, which nothing else has, and a glass's lie in the tails of its bands. Against 10 measured activation energies of H₂'s reaction with dangling bonds and of the H's loss, with zero-point terms, HSE06 was 0.35 eV off on average (16% of their size). That missed our marks, but beat predicting no change between like cases. The others' mean misses were: HISS 0.36 eV (17%), r²SCAN 0.39 eV (18%). At the Si and Ge of a channel, its barriers counted from H₂ in the gas were on average 0.33 eV too low (21%), and its energies to free an H atom 0.48 eV too high (18%). Some of the measured barriers count from H₂ dissolved in the oxide, which could move that first error by 0.1 eV (6%) either way. Those are all in Si, SiGe, SiC or SiO₂, and no other material's, passivant's or step's energy was checked. r²SCAN's anharmonic X–H stretches were on average 2.6% from 12 measured ones, some of them on free surfaces. That failed our check, as it did no better between like cases than predicting no change. Against 10 measured levels of dangling bonds at Si and SiC under SiO₂, HSE06 was 0.58 eV off on average (28% of the gap). That failed our check, as it did no better between like cases than predicting no change. On Si its +1/0 levels were on average 0.31 eV too low (28%), and its 0/−1 levels 0.13 eV too high (12%). On SiC those of a C adatom over a second-layer C, which may not be the measured centre, were 2.01 eV too high (62%). On the hollow site, which was tried afterwards, its +1/0 level was 0.43 eV too low (13%), and its 0/−1 level 0.92 eV too high (28%). Against 46 measured levels of main-group defects in bulk crystals, placed in the middle of such stacks' channels, HSE06 gave a value for 43, and was 0.13 eV off on average (7% of the gap). That missed our marks, but beat predicting no change between like cases. Against 24 measured levels of transition metals placed likewise, HSE06 was 0.18 eV off on average (13% of the gap). That passed our check. Against 9 measured levels in insulators, which are less surely assigned, HSE06 gave a value for 7, and was 0.54 eV off on average (8% of the insulator's calculated gap), mostly too low. That missed our marks, but beat predicting no change between like cases. Against 36 measured valence offsets at insulators, HSE06 was 0.73 eV off on average (36% of their size), mostly too low. That missed our marks, but beat predicting no change between like cases. HSE06's isotropic hyperfine couplings were a median of 22% from 9 measured ones. That missed our marks, but beat predicting no change between like cases. For SiO₂ on the polar faces of Al₀.₂₅Ga₀.₇₅N, the HSE06 barrier for holes from Al₀.₂₅Ga₀.₇₅N into amorphous SiO₂, at its (0001) face, is 2.27 eV (70%) under one laboratory's measurement."], "members": [{"member": "2 H", "note": "At mid-gap HSE06 has the charge +2 when bare, and +2 with the passivant. In HSE06's charge +4 the passivant has left the vacancy's neighbours, and bonds only to O164, O160 and O249. That charge's energies and levels are those of the open vacancy with the passivant beside it. In HSE06's charge +3 the passivant has left the vacancy's neighbours, and bonds only to O164 and O160. That charge's energies and levels are those of the open vacancy with the passivant beside it. With the passivant: In charge +4 the atoms ended in different forms in HSE06 and r²SCAN, so part of their difference is one of structure.", "HSE06": -1.2, "HISS": -1.31, "r²SCAN": -1.04}, {"member": "H", "note": "At mid-gap HSE06 has the charge +2 when bare, and +1 with the passivant. In HSE06's charge +3 the passivant has left the vacancy's neighbours, and bonds only to N6. That charge's energies and levels are those of the open vacancy with the passivant beside it. In HSE06's charge +2 the passivant has left the vacancy's neighbours, and bonds only to N6. That charge's energies and levels are those of the open vacancy with the passivant beside it. In HSE06's charge 0 the passivant has left the vacancy's neighbours, and bonds only to N6. That charge's energies and levels are those of the open vacancy with the passivant beside it. In HSE06's charge −1 the passivant has left the defect's own atoms, and bonds to Si179.", "r²SCAN": -0.92}]}, {"quantity": "the level +3/+2 with the passivant, in eV over the valence edge of Al₀.₂₅Ga₀.₇₅N", "methods_and_checks": ["Plane-wave PAW DFT, with waves that fade out about a cutoff of 510 eV and end at 561, the one k-point (¼, ¼, ¼) and 0.01 eV of Gaussian smearing. The meta-GGA r²SCAN and the screened hybrid HSE06 each relaxed all the atoms, at a fixed lattice. The learned potential PET-MAD proposed the forms. Each defect is in its lowest held charge, and a group such as OH is whole unless a note says otherwise. A layer's band edges are calculated apart, in the same functional on a k-mesh, and lined up by the potential at its inner atoms. They are the bulk material's, and lack a thin layer's confinement, though a monolayer's are those of the lone sheet. A crystal's have r²SCAN's shift from spin–orbit coupling, which nothing else has, and a glass's lie in the tails of its bands. Against 10 measured activation energies of H₂'s reaction with dangling bonds and of the H's loss, with zero-point terms, HSE06 was 0.35 eV off on average (16% of their size). That missed our marks, but beat predicting no change between like cases. The others' mean misses were: HISS 0.36 eV (17%), r²SCAN 0.39 eV (18%). At the Si and Ge of a channel, its barriers counted from H₂ in the gas were on average 0.33 eV too low (21%), and its energies to free an H atom 0.48 eV too high (18%). Some of the measured barriers count from H₂ dissolved in the oxide, which could move that first error by 0.1 eV (6%) either way. Those are all in Si, SiGe, SiC or SiO₂, and no other material's, passivant's or step's energy was checked. r²SCAN's anharmonic X–H stretches were on average 2.6% from 12 measured ones, some of them on free surfaces. That failed our check, as it did no better between like cases than predicting no change. Against 10 measured levels of dangling bonds at Si and SiC under SiO₂, HSE06 was 0.58 eV off on average (28% of the gap). That failed our check, as it did no better between like cases than predicting no change. On Si its +1/0 levels were on average 0.31 eV too low (28%), and its 0/−1 levels 0.13 eV too high (12%). On SiC those of a C adatom over a second-layer C, which may not be the measured centre, were 2.01 eV too high (62%). On the hollow site, which was tried afterwards, its +1/0 level was 0.43 eV too low (13%), and its 0/−1 level 0.92 eV too high (28%). Against 46 measured levels of main-group defects in bulk crystals, placed in the middle of such stacks' channels, HSE06 gave a value for 43, and was 0.13 eV off on average (7% of the gap). That missed our marks, but beat predicting no change between like cases. Against 24 measured levels of transition metals placed likewise, HSE06 was 0.18 eV off on average (13% of the gap). That passed our check. Against 9 measured levels in insulators, which are less surely assigned, HSE06 gave a value for 7, and was 0.54 eV off on average (8% of the insulator's calculated gap), mostly too low. That missed our marks, but beat predicting no change between like cases. Against 36 measured valence offsets at insulators, HSE06 was 0.73 eV off on average (36% of their size), mostly too low. That missed our marks, but beat predicting no change between like cases. HSE06's isotropic hyperfine couplings were a median of 22% from 9 measured ones. That missed our marks, but beat predicting no change between like cases. For SiO₂ on the polar faces of Al₀.₂₅Ga₀.₇₅N, the HSE06 barrier for holes from Al₀.₂₅Ga₀.₇₅N into amorphous SiO₂, at its (0001) face, is 2.27 eV (70%) under one laboratory's measurement."], "members": [{"member": "2 H", "note": "In HSE06 these two charges are never the lowest together. In HSE06's charge +4 the passivant has left the vacancy's neighbours, and bonds only to O164, O160 and O249. That charge's energies and levels are those of the open vacancy with the passivant beside it. In HSE06's charge +3 the passivant has left the vacancy's neighbours, and bonds only to O164 and O160. That charge's energies and levels are those of the open vacancy with the passivant beside it. With the passivant: In charge +4 the atoms ended in different forms in HSE06 and r²SCAN, so part of their difference is one of structure.", "HSE06": -0.31, "HISS": -0.07, "TASK": -1.09, "r²SCAN": -0.86}, {"member": "H", "note": "In HSE06 these two charges are never the lowest together. In HSE06's charge +3 the passivant has left the vacancy's neighbours, and bonds only to N6. That charge's energies and levels are those of the open vacancy with the passivant beside it. In HSE06's charge +2 the passivant has left the vacancy's neighbours, and bonds only to N6. That charge's energies and levels are those of the open vacancy with the passivant beside it. In HSE06's charge 0 the passivant has left the vacancy's neighbours, and bonds only to N6. That charge's energies and levels are those of the open vacancy with the passivant beside it. In HSE06's charge −1 the passivant has left the defect's own atoms, and bonds to Si179.", "HSE06": 2.31, "HISS": 2.67, "TASK": 2.08, "r²SCAN": 1.69}], "agreement": {"margin": 0.05, "HISS against HSE06": {"on_each_member's_sign": {"agree": 2, "disagree": 0}, "on_each_pair's_order": {"agree": 1, "disagree": 0}, "mean_difference": 0.3, "mean_absolute_difference_as_percent_of_the_mean_size": 22.9, "mean_absolute_difference_in_changes_between_members_as_percent_of_their_mean_size": 4.6}, "TASK against HSE06": {"on_each_member's_sign": {"agree": 2, "disagree": 0}, "on_each_pair's_order": {"agree": 1, "disagree": 0}, "mean_difference": -0.505, "mean_absolute_difference_as_percent_of_the_mean_size": 38.5, "mean_absolute_difference_in_changes_between_members_as_percent_of_their_mean_size": 21.0}, "r²SCAN against HSE06": {"on_each_member's_sign": {"agree": 2, "disagree": 0}, "on_each_pair's_order": {"agree": 1, "disagree": 0}, "mean_difference": -0.585, "mean_absolute_difference_as_percent_of_the_mean_size": 44.7, "mean_absolute_difference_in_changes_between_members_as_percent_of_their_mean_size": 2.7}}}]}